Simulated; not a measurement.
{"formula": "LaRh3Sn2", "space_group": "Imma", "property": "relaxed structure and formation energy", "method": {"name": "r²SCAN", "program": "dft", "known_error": "On alloys and other crystals with few anions or none in our tests, it missed measured formation enthalpies by 0.05 eV per atom and volumes by 1.5% on average. Its competing phases and elements may have used any of our builds. Put on one zero, their energies agreed within 0.13 meV per atom in nine of ten, but about one magnetic run in fifty ended in another state."}, "notes": ["A learned potential took the relaxation's first steps, and DFT finished it. No distortion of lower symmetry was looked for, except any that an order of spins or orbitals brings, so the crystal may be unstable against one.", "The values with spin–orbit coupling rest on a further run, with no atom moved. All the others leave it out.", "The hull is built from a list of measured and predicted phases of these elements, in the same method. Most of those were relaxed by a learned potential and then loosely by DFT, which in a few left the potential's cell as it was.", "In our tests the cohesive energies of 22 transition metals missed by 0.4 eV per atom on average, and a compound carries its elements' errors in proportion.", "The states at the Fermi level are averaged over about 0.1 eV.", "A label such as Rh1 counts that element's sites, in the structure's order.", "The formation energy is relative to double hcp La, fcc Rh and grey Sn.", "r²SCAN puts grey tin, the reference for Sn, about 0.1 eV per atom too far below white tin, the metal (against the real difference in Mehl et al., arXiv:2010.07168). So a metal's formation energy can be about 0.1 eV too high for each Sn atom, as our fit to measured intermetallics also finds, with a wide scatter. That changes its energy above the hull only where elemental Sn is a competing phase."], "values": {"formation_energy_eV_per_atom": -0.713, "energy_above_hull_meV_per_atom": 49, "cohesive_energy_eV_per_atom": 5.18, "band_gap_eV": 0.0, "states_at_fermi_level_per_eV_per_atom": 0.18, "unenhanced_sommerfeld_coefficient_mJ_per_K2_per_mol_of_atoms": 0.42, "density_g_per_cm3": 9.4, "volume_Å3_per_atom": 20.17, "magnetic_order": "none", "formation_energy_with_spin_orbit_eV_per_atom": -0.711, "band_gap_with_spin_orbit_eV": 0.0, "states_at_fermi_level_with_spin_orbit_per_eV_per_atom": 0.18, "dimensions_of_bonding": 3, "is_polar": false, "nearest_neighbours_Å": {"Rh–Sn": 2.63, "La–Rh": 3.3}, "neighbours": {"La": "12 Rh (6 at 3.30, 4 at 3.85 and 2 at 3.89 Å), 6 Sn (2 at 3.37, 2 at 3.45 and 2 at 3.52 Å) and 2 La at 4.04 Å", "Rh1": "4 Sn at 2.63 Å, 4 Rh at 2.96 Å and 4 La (2 at 3.30 and 2 at 3.89 Å)", "Rh2": "4 Sn (2 at 2.63 and 2 at 2.67 Å), 4 Rh (2 at 2.96 and 2 at 3.03 Å) and 4 La (2 at 3.30 and 2 at 3.85 Å) [1 more Rh at 3.52 Å]", "Sn": "6 Rh (4 at 2.63 and 2 at 2.67 Å), 1 Sn at 2.98 Å and 3 La (1 at 3.37, 1 at 3.45 and 1 at 3.52 Å) [1 more Sn at 3.40 Å]"}, "lowest_mixture_of_other_formulas": [{"formula": "La2Rh4Sn3", "space_group": "Cmce", "share_of_atoms": 0.75, "formation_energy_eV_per_atom": -0.82, "structure_is_from": "OQMD"}, {"formula": "Rh2Sn", "space_group": "Pnma", "share_of_atoms": 0.25, "formation_energy_eV_per_atom": -0.373, "structure_is_from": "the Materials Project"}], "energy_above_that_mixture_meV_per_atom": -5}, "structure": {"cell": {"a": 7.944, "b": 10.186, "c": 5.983}, "sites": [["La", "4e", 0, 0.25, 0.6903], ["Rh", "4c", 0.25, 0.25, 0.25], ["Rh", "8f", 0.2788, 0, 0], ["Sn", "8h", 0, 0.083, 0.2048]], "relaxed_in": "r²SCAN", "before_relaxation": {"source": "a guess, made by putting other elements into another crystal's structure, and relaxing or resizing it with learned potentials", "space_group": "Imma", "cell": {"a": 8.021, "b": 10.193, "c": 5.9}, "sites": [["La", "4e", 0, 0.25, 0.7129], ["Rh", "4c", 0.25, 0.25, 0.25], ["Rh", "8f", 0.2673, 0, 0], ["Sn", "8h", 0, 0.0834, 0.22]]}}, "notes_on_the_results": {"notes": ["The crystal lies 49 meV per atom above another structure of this formula, one built by analogy with a form of CaRh₃Sn₂, in space group P6mm. That structure has a formation energy of −0.762 eV per atom and 20.3 Å³ per atom, and is listed with 6 atoms in its primitive cell. On its own mesh of k-points, that structure's gap is zero in r²SCAN.", "No lower state came from starting with parallel spins.", "It has no gap, as the valence and conduction bands overlap, by at least 0.47 eV.", "With spin–orbit coupling it has no gap, as the valence and conduction bands overlap by at least 0.46 eV. Without it there is none, as they overlap by at least 0.47 eV. The two overlaps come from different k-points, so a change in them needn't all be the coupling's."]}, "run_times": {"relaxation_and_ground_state": ["The learned potential PET-MAD, first guess at the structure, which DFT may not use (12 atoms): 11 s on 4 vCPUs (Intel Xeon).", "r²SCAN single point, 4 runs (12 atoms): from 39 s (144 k-points, spin-polarised, light settings) to 58 s (45 k-points, spin-polarised) on 4 vCPUs (Intel Xeon), summing to 3.1 min.", "r²SCAN single point (12 atoms, 500 k-points): 21 s on 16 vCPUs (Intel Xeon).", "r²SCAN relaxation (12 atoms, 192 k-points, 6 steps): 25 s on 16 vCPUs (Intel Xeon).", "r²SCAN single point with band energies, 2 runs (12 atoms, 192 k-points): 20 s (bands at 516 k-points) and 37 s (bands at 182 k-points) on 16 vCPUs.", "r²SCAN single point with band energies, 2 runs (12 atoms, 192 k-points): 54 s (bands at 33 k-points) and 74 s (bands at 22 k-points) on 4 vCPUs (Intel Xeon).", "r²SCAN single point with density of states (12 atoms, 75 k-points, 600-point k-mesh for the density of states): 13 s on 16 vCPUs (Intel Xeon).", "r²SCAN+SOC single point with density of states (12 atoms, 75 k-points, 600-point k-mesh for the density of states): 60 s on 16 vCPUs (Intel Xeon).", "r²SCAN+SOC single point with band energies (12 atoms, 75 k-points, bands at 11 k-points): 23 s on 16 vCPUs (Intel Xeon).", "Together these used 75 vCPU-minutes."]}}